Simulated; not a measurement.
{"formula": "Na2SnGe2O6(OH)2", "space_group": "P-1", "property": "refractive index and optical absorption", "method": {"name": "r²SCAN by independent particles, moved to HSE06's gap, without excitons, local fields, phonons or spin–orbit coupling", "program": "dft", "known_error": "In our tests on 54 crystals with direct gaps over 1.2 eV, it missed the refractive index measured below the gap by 3% on average, while Abbe numbers were about a quarter too high, and absorption near the edge was often only half the measured."}, "notes": ["The remaining notes are on the crystal's structure and ground state.", "The gap in r²SCAN is typically 20 to 30% too narrow, by our tests."], "values": {"refractive_index_at_long_wavelengths": 1.67, "electronic_permittivity": 2.78, "refractive_index_at_589_nm": 1.69, "refractive_index_at_589_nm_by_polarisation": {"at 31° from a": 1.67, "at 51° from c": 1.69, "at 34° from b": 1.7}, "birefringence_at_long_wavelengths": 0.028, "birefringence_at_589_nm": 0.029, "abbe_number": 48, "onset_of_direct_absorption_at_1_per_μm_eV": 5.18, "onset_above_band_gap_eV": 0.34, "onset_of_direct_absorption_at_10_per_μm_eV": 5.93, "direct_absorption_at_589_nm_per_μm": 0, "efficiency_of_an_ideal_solar_cell_0.5_μm_thick_by_direct_absorption_percent": 0.0}, "structure": {"cell": {"a": 5.537, "b": 5.867, "c": 11.365, "alpha": 88, "beta": 79.7, "gamma": 75.77}, "sites": [["Na", "2i", -0.009, 0.8244, 0.6504], ["Na", "2i", 0.2617, 0.4203, 0.062], ["Sn", "1a", 0, 0, 0], ["Sn", "1f", 0.5, 0, 0.5], ["Ge", "2i", 0.1783, 0.2837, 0.7497], ["Ge", "2i", 0.3261, 0.5604, 0.3748], ["O", "2i", 0.1322, 0.5582, 0.2662], ["O", "2i", 0.1644, 0.0637, 0.1406], ["O", "2i", 0.1576, 0.2526, 0.903], ["O", "2i", 0.2467, 0.8323, 0.4466], ["O", "2i", 0.2802, 0.3219, 0.4627], ["O", "2i", 0.2945, 0.0249, 0.6687], ["O", "2i", 0.3135, 0.7388, 0.938], ["O", "2i", 0.3595, 0.496, 0.7079], ["H", "2i", 0.3414, 0.982, 0.1256], ["H", "2i", 0.3131, 0.7011, 0.8557]], "relaxed_in": "r²SCAN", "starting_structure": "a calculated one from the Materials Project"}, "ground_state": {"method": "r²SCAN", "program": "dft", "energy_above_hull_meV_per_atom": 0, "magnetic_order": "none"}, "notes_on_the_results": {"notes": ["Every transition is moved up by 1.19 eV, which makes the least direct gap 4.86 eV, as in HSE06. The band gap in HSE06 is 4.84 eV, and without phonons nothing is absorbed between the two.", "The transition across r²SCAN's least direct gap, at Γ, is forbidden or nearly so: its Kane energy 2|p|²/m is under 0.01 eV. The first transition at that point whose mean Kane energy is 1 eV or more lies 0.43 eV higher.", "Direct absorption that is under 1 per μm, but can still matter in a thick piece, begins at the least direct gap of 4.86 eV.", "Some polarisation reaches 1 per μm at 5.06 eV, and at 5.33 eV all of them do, a spread of 0.27 eV. The first polarisation lies at 26° from b and the last at 38° from c, 82° apart.", "Up to 12 eV, the mean ε₂, smoothed, has a peak of 2.7 at 11.2 eV.", "The onsets share the error of HSE06's gap. In our tests on crystals other than halides to which it gave 4 to 6 eV, HSE06 missed 14 measured band gaps by 0.4 eV on average, nearly always too narrow, and 28 edges of absorption by as much, either way."]}, "run_times": {"this_property": ["HSE06 single point with band energies (30 atoms, 18 k-points, bands at 7 k-points): 32 s on 16 vCPUs (AMD EPYC).", "r²SCAN single point with independent-particle optics, 2 runs (30 atoms, 50 k-points): 16 s (1 k-point for the optics, 49 empty bands) and 4.3 min (81 empty bands) on 16 vCPUs (AMD EPYC).", "Together these used 82 vCPU-minutes."]}}